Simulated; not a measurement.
{"formula": "MgWO4", "space_group": "P2/c", "property": "how the gap and the moments change with volume and pressure", "method": {"name": "a calculation under pressure, starting from the crystal as relaxed in PBEsol", "program": "our DFT code", "run_in": "PBEsol", "as_run": ["Our DFT code calculated the response to pressure, in PBEsol."], "in_general": "The crystal is held at 2% less and more volume, or 1% if its gap is narrow, with its shape and atoms relaxed, in the ground state's own method and magnetic order. The gap is that method's own, and not a hybrid's. No slope counts where the two sides differ widely, as when another band edge or spin state takes over. Our DFT code or VASP gives each cell's forces, stress, moments and levels. Our DFT code relaxes the atoms, and our own scripts do so for VASP, whose stress they correct for its cutoff. They also choose the cells and take differences."}, "structure": {"cell": {"a": 4.692, "b": 5.684, "c": 4.921, "beta": 90.56}, "sites": [["Mg", "2e", 0, 0.1716, 0.25], ["W", "2f", 0.5, 0.6815, 0.25], ["O", "4g", 0.2424, 0.1228, 0.6004], ["O", "4g", 0.2845, 0.3934, 0.0642]], "relaxed_in": "PBEsol", "starting_structure": "a measured one from the Crystallography Open Database"}, "values": {"gap's_slope_with_the_logarithm_of_the_volume_in_eV": -0.82, "gap's_slope_with_pressure_in_meV_per_GPa": 5.8, "least_direct_gap's_slope_with_the_logarithm_of_the_volume_in_eV": -1.06, "growth_of_the_moments_for_1%_more_volume_in_%": null, "bulk_modulus_under_hydrostatic_pressure_in_GPa": 142}, "notes_on_the_results": {"notes": ["Our DFT code calculated the response to pressure, in PBEsol.", "Under pressure: with 2% less and more volume (steps of 0.02 in ln V), and the shape and atoms relaxed, the pressure changes by +2.98 and −2.69 GPa, which is a bulk modulus of 142 GPa. Each 1% of volume changes a by 0.37%, b by 0.37% and c by 0.26%.", "The PBEsol gap changes by +17 meV when squeezed and by −16 meV when stretched, so dE/d ln V is −0.82 eV and dE/dP is 5.8 meV per GPa.", "The least direct gap changes by +22 meV when squeezed and by −20 meV when stretched, so its dE/d ln V is −1.06 eV and its dE/dP is 7.4 meV per GPa."]}, "run_times": {"this_calculation": ["Our DFT code, PBEsol relaxation in a fixed cell, 7 runs (12 atoms, 300 k-points): from 3 s (1 step) to 51 s (6 steps) on 16 vCPUs (Intel Xeon), summing to 2.2 min.", "Our DFT code, PBEsol single point with band energies, 3 runs (12 atoms, 72 k-points): from 19 s (bands at 76 k-points) to 24 s (bands at 97 k-points) on 4 vCPUs (Intel Xeon), summing to 66 s.", "Together these used 40 vCPU-minutes."]}}